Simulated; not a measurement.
{"formula": "Ag2ZnSnS4", "space_group": "I-42m", "property": "Seebeck coefficient against doping and temperature", "of": {"carriers": "holes"}, "method": {"name": "Boltzmann equation at a constant relaxation time, on HSE06's bands with spin–orbit coupling, as our own script fitted them to its levels and r²SCAN's", "program": "The DFT code and BoltzTraP2 26.3.1", "known_error": "In our tests on 16 doped crystals with gaps under 1 eV in r²SCAN, it missed 66 measured coefficients by 20 μV/K in the median, and nine in ten by under 70."}, "notes": ["BoltzTraP2 interpolated the bands from 122 k-points that symmetry leaves distinct, and misses further points near the edges by about 1 meV.", "Each mass is that of one parabolic band with as many holes and the same conductivity or Seebeck coefficient.", "The values without an axis are for grains of all orientations side by side.", "While one sign of carrier conducts, the coefficient depends on how the relaxation time changes with energy, and not on its length. The second set of values has scattering in proportion to the density of states, which in doped crystals missed measurements by more, nearly always falling short, and sometimes had the wrong sign.", "Doping only moves the Fermi level in the static crystal's bands, which is crude at 10²¹ per cm³. Phonon drag and polarons are left out, and whether the crystal can be so doped or so heated isn't calculated.", "The remaining notes are on the crystal's structure and ground state.", "A real form can lie above another if it is made at high pressure or temperature. DFT can also misrank two forms, as r²SCAN puts rutile above anatase, and hcp Co above bcc.", "r²SCAN puts Cu's and Ag's filled d levels too high, so such a compound's gap is typically 0.6 to 1.1 eV too narrow, and can close."], "caution": "Some of these results are doubtful; see the notes after them.", "structure": {"cell": {"a": 5.48, "c": 12.211}, "sites": [["Ag", "4d", 0, 0.5, 0.25], ["Zn", "2a", 0, 0, 0], ["Sn", "2b", 0, 0, 0.5], ["S", "8i", 0.2443, 0.2443, 0.1145]], "relaxed_in": "r²SCAN", "starting_structure": "a calculated one from the Materials Project"}, "values": {"net_doping_per_cm3": [1e+18, 1e+19, 1e+20, 1e+21], "seebeck_coefficient_microvolt_per_K": {"300 K": [562, 365, 179, 60], "600 K": [664, 466, 273, 120], "900 K": [729, 532, 337, 164]}, "seebeck_coefficient_with_scattering_by_density_of_states_microvolt_per_K": {"300 K": [486, 293, 126, 10], "600 K": [588, 391, 200, 42], "900 K": [607, 450, 255, 83]}, "seebeck_coefficient_by_axis_microvolt_per_K": {"a": {"300 K": [566, 369, 183, 64], "600 K": [670, 472, 280, 128], "900 K": [738, 542, 346, 173]}, "c": {"300 K": [556, 359, 174, 52], "600 K": [652, 454, 261, 104], "900 K": [711, 514, 319, 144]}}, "conductivity_over_relaxation_time_1e18_per_ohm_m_s": {"300 K": [0.031, 0.31, 3.1, 24], "600 K": [0.027, 0.27, 2.7, 22], "900 K": [0.023, 0.23, 2.2, 19]}, "conductivity_over_relaxation_time_by_axis_1e18_per_ohm_m_s": {"a": {"300 K": [0.029, 0.29, 2.9, 24], "600 K": [0.026, 0.26, 2.6, 22], "900 K": [0.023, 0.23, 2.2, 20]}, "c": {"300 K": [0.036, 0.36, 3.5, 24], "600 K": [0.029, 0.29, 2.8, 21], "900 K": [0.023, 0.23, 2.2, 18]}}, "undoped_seebeck_coefficient_microvolt_per_K": {"900 K": -504}, "undoped_seebeck_coefficient_with_scattering_by_density_of_states_microvolt_per_K": {"900 K": -735}, "undoped_seebeck_coefficient_by_axis_microvolt_per_K": {"a": {"900 K": -522}, "c": {"900 K": -460}}, "undoped_conductivity_over_relaxation_time_1e18_per_ohm_m_s": {"900 K": 0.0017}, "undoped_conductivity_over_relaxation_time_by_axis_1e18_per_ohm_m_s": {"a": {"900 K": 0.0018}, "c": {"900 K": 0.0015}}, "undoped_carriers_of_each_sign_per_cm3": {"900 K": 1.2e+16}, "fermi_level_below_the_valence_band_top_eV": {"300 K": [-0.1, -0.03, 0.04, 0.19], "600 K": [-0.26, -0.14, -0.01, 0.16], "900 K": [-0.46, -0.28, -0.09, 0.12]}, "conductivity_mass_in_electron_masses": {"300 K": [0.9, 0.9, 0.92, 1.2], "600 K": [1.0, 1.0, 1.1, 1.3], "900 K": [1.2, 1.2, 1.3, 1.5]}, "seebeck_mass_in_electron_masses": {"300 K": [1.7, 1.7, 1.7, 2.0], "600 K": [1.9, 1.9, 1.9, 2.3], "900 K": [2.1, 2.1, 2.1, 2.3]}, "highest_power_factor_over_relaxation_time_1e10_W_per_m_K2_s": {"300 K": 10, "600 K": 31, "900 K": 51}, "doping_at_that_power_factor_per_cm3": {"300 K": 2e+20, "600 K": 1e+21, "900 K": 1e+21}, "seebeck_coefficient_at_that_power_factor_microvolt_per_K": {"300 K": 139, "600 K": 120, "900 K": 164}, "gap_of_these_bands_eV": 1.34}, "ground_state": {"method": "r²SCAN", "program": "dft", "energy_above_hull_meV_per_atom": 20, "magnetic_order": "none"}, "notes_on_the_results": {"notes": ["The bands are r²SCAN's, corrected by a fit to HSE06's own levels at 42 k-points. Near the edges the fit misses a point that is left out of it by about 2 meV, on average.", "The bands have a gap of 1.34 eV, against a gap of 0.65 eV in r²SCAN with spin–orbit coupling.", "Within 0.3 eV of their top, the valence bands have maxima at Γ (one valley), at Γ (one valley, 0.02 eV lower) and at the zone-boundary point k = (0.5, 0.5, 0) (one valley, 0.28 eV lower). Here k is in the reciprocal axes of the conventional cell. Valleys with a barrier of under 15 meV between them count as one.", "At 900 K and light doping, the undoped crystal's own electrons and holes shrink the second set's values, which then hang on the gap.", "The undoped values hang on the gap, and the coefficient above all on the assumption that electrons and holes have the same relaxation time. At 900 K they hold only for a perfect crystal, since a real one's defects can outnumber so few carriers. At 300 and 600 K the gap is too wide for the sums to give them.", "The highest power factor is sought among the dopings of 10¹⁷ to 10²¹ per cm³ that give the coefficient the carriers' own sign, and leave the Fermi level within 0.5 eV of the gap. At 600 and 900 K it is still rising at one of those limits.", "The remaining notes are on the crystal's structure and ground state.", "The crystal lies 20 meV per atom above another structure of this formula, one from Alexandria in space group I-4."]}, "run_times": {"this_property": ["r²SCAN+SOC single point with band energies, 5 runs (8 atoms, 147 k-points): from 14 s (bands at 7 k-points) to 55 s (bands at 87 k-points) on 16 vCPUs, summing to 2.2 min.", "r²SCAN+SOC single point with band energies, 2 runs (8 atoms, 147 k-points): 41 s (bands at 2 k-points) and 52 s (bands at 3 k-points) on 4 vCPUs (AMD EPYC).", "Gaussian-process model of a hybrid's correction to the bands, 3 runs: 1 to 2 s each on 4 vCPUs (AMD EPYC), summing to 4 s.", "HSE06+SOC single point with band energies, 2 runs (8 atoms, 3×3×3 k-mesh, light settings): 4.6 min (bands at 16 k-points) and 5.9 min (bands at 20 k-points) on 16 vCPUs (AMD EPYC).", "BoltzTraP2, band interpolation and Boltzmann transport (8 atoms, 10 bands, 122 irreducible k-points): 8 s on 4 vCPUs (AMD EPYC).", "BoltzTraP2, band interpolation and search for valleys (8 atoms, 10 bands, 122 irreducible k-points): 7 s on 4 vCPUs (AMD EPYC).", "Together these used 3.5 vCPU-hours."]}}